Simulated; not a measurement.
{"formula": "NiPt2Ag", "space_group": "R-3m", "property": "orbital make-up of the electronic states", "method": {"name": "r²SCAN, with Löwdin's projections of the states", "program": "our DFT code", "known_error": "In our tests on 61 crystals, our DFT code and VASP agreed within 0.05 eV on a centre and 1 point on a share nine times in ten, but another choice of orbitals often changes a share by 10 to 60% of itself, and typically moves a centre by 0.1 eV, or by 0.3 for an early metal's d and 0.7 for a metal's p."}, "notes": ["Our DFT code projects the states on free atoms' orbitals, made orthogonal by Löwdin's method, and our own script averages over energy, so counts and shares are approximate.", "A shell's centre is the mean energy of the middle 80% of its filled states, over all its element's atoms, and its marks are the means around their 10% and 90% points. Its count includes its share of the bonds, so a formally empty shell has one too.", "Energies are from the Fermi level, and states are counted down to −12 eV. A shell may have gaps between its marks, so its centre is a mean and needn't be a level. Weight in a distant band can pull a mark far out, and the centre too.", "Densities of states are of both spins, and are converged to about 5%, except beside narrow peaks and in dips. Those at the Fermi level are averaged over about 0.1 eV, so beside a steep edge they take in its tail.", "The rest of the states lies in shells that aren't named, such as most elements' outer s, or in no orbital, as between the atoms. Most metals' empty p shells aren't projected on, so their neighbours' counts and shares take in part of that weight.", "These states are calculated without spin–orbit coupling, which would split Pt 5d.", "The remaining notes are on the crystal's structure and ground state.", "r²SCAN can give a metal moments that are too large, or that the real one lacks, and can choose the wrong order."], "structure": {"cell": {"a": 2.765, "c": 26.797}, "sites": [["Ni", "3a", 0, 0, 0], ["Pt", "6c", 0, 0, 0.2573], ["Ag", "3b", 0, 0, 0.5]], "relaxed_in": "r²SCAN", "starting_structure": "a calculated one from the Alexandria database"}, "values": {"filled_shells": {"Ni 3d": {"electrons_per_atom": 8.7, "centre_eV": -2.45, "lower_mark_eV": -4.7, "upper_mark_eV": -0.9}, "Pt 5d": {"electrons_per_atom": 9.0, "centre_eV": -3.45, "lower_mark_eV": -6.0, "upper_mark_eV": -1.1}, "Ag 4d": {"electrons_per_atom": 9.8, "centre_eV": -4.79, "lower_mark_eV": -6.4, "upper_mark_eV": -2.9}}, "states_at_the_fermi_level_per_eV_per_atom": 0.66, "mean_states_per_eV_per_atom_in_ranges_from_the_fermi_level": {"−1.5 to 0 eV": 1.0, "−0.3 to 0 eV": 0.56, "0 to 0.3 eV": 0.71, "0 to 1.5 eV": 0.51}, "shares_at_the_fermi_level_percent": {"Pt 5d": 48, "Ni 3d": 33, "Ag 4d": 2, "the rest": 17}, "states_at_the_fermi_level_per_eV_per_atom_of_its_element": {"Ni 3d": 0.87, "Pt 5d": 0.64, "Ag 4d": 0.061}}, "ground_state": {"method": "r²SCAN", "program": "our DFT code", "energy_above_hull_meV_per_atom": 20, "magnetic_order": "ferromagnetic"}, "notes_on_the_results": {"notes": ["Within 1.5 eV of the Fermi level the density of states, per eV and atom and averaged over about 0.1 eV, is highest (1.77) at −1.40 eV. Within 1.5 eV of the Fermi level it is lowest (0.30) at the upper end of that range."]}, "run_times": {"this_property": ["Our DFT code, r²SCAN single point with density of states (4 atoms, 15×15×15 k-mesh, 27×27×27 k-mesh for the density of states, spin-polarised): 62 s on 16 vCPUs (AMD EPYC)."]}}